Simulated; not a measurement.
{"formula": "AgRuCl4", "space_group": "P-1", "property": "refractive index and optical absorption", "method": {"name": "r²SCAN+rVV10 by independent particles, moved to HSE06's gap, without excitons, local fields, phonons or spin–orbit coupling", "program": "dft", "known_error": "We have no test on magnets, and in our tests on 54 other crystals with direct gaps over 1.2 eV, it missed the refractive index measured below the gap by 3% on average."}, "notes": ["The onsets share the error of HSE06's gap. In our one test on a magnet of a 4d or 5d metal HSE06's gap was about 2 eV wider than the measured one, and in 44 magnetic insulators of 3d metals it missed by 0.7 eV on average.", "The remaining notes are on the crystal's structure and ground state.", "Without a U, the gap in r²SCAN+rVV10 of a compound with moments on an open d shell can be several times too narrow.", "r²SCAN+rVV10 can choose the wrong magnetic order, or give one to a crystal that really has none."], "caution": "Some of these results are doubtful; see the notes after them.", "values": {"refractive_index_at_long_wavelengths": 2.41, "electronic_permittivity": 5.83, "refractive_index_at_589_nm": 2.11, "refractive_index_at_589_nm_by_polarisation": {"at 14° from c": 1.71, "at 48° from b": 2.08, "at 25° from a": 2.48}, "birefringence_at_long_wavelengths": 0.733, "birefringence_at_589_nm": 0.773, "abbe_number": null, "onset_of_direct_absorption_at_1_per_μm_eV": 1.64, "onset_above_band_gap_eV": 0.13, "onset_of_direct_absorption_at_10_per_μm_eV": 1.64, "direct_absorption_at_589_nm_per_μm": 2.2, "efficiency_of_an_ideal_solar_cell_0.5_μm_thick_by_direct_absorption_percent": 26.6}, "structure": {"cell": {"a": 3.583, "b": 5.857, "c": 6.883, "alpha": 76.72, "beta": 87.12, "gamma": 72.27}, "sites": [["Ag", "1a", 0, 0, 0], ["Ru", "1f", 0.5, 0, 0.5], ["Cl", "2i", 0.1321, 0.761, 0.4147], ["Cl", "2i", 0.411, 0.2422, 0.1728]], "relaxed_in": "r²SCAN+rVV10", "starting_structure": "a calculated one from the Alexandria database"}, "ground_state": {"method": "r²SCAN+rVV10", "program": "dft", "energy_above_hull_meV_per_atom": 24, "magnetic_order": "antiferromagnetic", "kind_of_order_is_decided_in_this_method": false}, "notes_on_the_results": {"notes": ["Every transition is moved up by 1.12 eV, which makes the least direct gap 1.64 eV, as in HSE06. The band gap in HSE06 is 1.51 eV, and without phonons nothing is absorbed between the two.", "The transition across r²SCAN+rVV10's least direct gap is weak: its Kane energy 2|p|²/m is 0.10 eV, as a mean over polarisations. No transition at that point up to 3.0 eV higher has a mean Kane energy of 1 eV. But absorption is strong just above that gap, so the transition across the least direct gap doesn't describe the edge.", "Some polarisation reaches 1 per μm at 1.64 eV, and at 1.95 eV all of them do, a spread of 0.31 eV. The first polarisation lies at 10° from c and the last at 17° from b, 87° apart.", "Up to 9 eV, the mean ε₂, smoothed by 0.1 eV, has 6 peaks, of which the lowest in energy and the most prominent are 8.4 at 1.7 eV, 2.9 at 3.8 eV, 4.9 at 6.6 eV and 3.7 at 8.4 eV.", "Light of 589 nm lies above the direct gap, so the index there is the real part of a complex one, which we haven't tested and which can change fast with the wavelength. The mean index rises by 0.0581 from 656 to 486 nm, for an Abbe number of 20.0, which doesn't count, since the crystal absorbs at or near those wavelengths.", "Sunlight (AM1.5G) offers 28.8 mA/cm² above the band gap of 1.51 eV, of which a film 500 nm thick on a mirror, with no reflection at its front, absorbs 24.0 by direct transitions. With only the radiative loss of a perfect absorber with that gap, a film's efficiency would be 26.6%. That is as uncertain as the absorption near the edge.", "The shift exceeds the gap that it corrects, so the strength of the absorption near the edge is uncertain. Where that absorption is strong, the index is uncertain too, even at long wavelengths. In a magnet one shift for all transitions is crude, and those within an ion's own shell, which colour many such crystals, are missing. Local fields would lower the index and the absorption most for light polarised perpendicular to its layers. In our tests on four layered semiconductors, that index less the one within the layers was 0.2 to 0.6 too high, so a large birefringence may be half the real one, and a small one many times too small or of the wrong sign.", "The remaining notes are on the crystal's structure and ground state.", "The crystal's relaxation began in space group C2/m with 6 atoms in the primitive cell, and didn't keep that symmetry.", "The magnetic order is undecided, since the lowest states are too close to rank with confidence.", "The gap depends on the order: in r²SCAN+rVV10 and on the same k-points, another state, with a net moment of 1.0 μB per formula unit, has a gap that is 0.12 eV narrower.", "The ground state leaves out spin–orbit coupling, which is strong on Ru, and can change or remove the moments, and with them the order and any gap."]}, "run_times": {"this_property": ["HSE06 single point with band energies (12 atoms, 36 k-points, bands at 9 k-points, spin-polarised): 43 s on 16 vCPUs (AMD EPYC).", "r²SCAN+rVV10 single point with independent-particle optics (12 atoms, 512 k-points, 124 bands, k·p interpolation between the k-points, spin-polarised): 3.7 min on 16 vCPUs (Intel Xeon).", "r²SCAN+rVV10 single point with independent-particle optics (12 atoms, 512 k-points, 1 k-point for the optics, 28 empty bands, spin-polarised): 2.6 min on 16 vCPUs (Intel Xeon).", "Together these used 1.9 vCPU-hours."]}}